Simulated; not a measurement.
{"formula": "SrPTe3", "space_group": "P2_1/c", "property": "point defect", "of": {"defect": "Te vacancy", "site": ["Te", "4e", 0.1226, 0.1913, 0.9482]}, "method": {"name": "r²SCAN+rVV10 supercell at one k-point, searched from several starting structures in PBEsol, corrected for its size, and set against HSE06's band edges", "program": "VASP 6.6.1, with our DFT code for the band edges and the permittivity, and pydefect 0.10.1 for the correction", "known_error": "Seven anion vacancies' levels were 0.6 eV from measured ones on average; formation energies were 0.5 eV off for Schottky and Frenkel pairs, nearly all in halides, and a like calculation of neutral oxygen vacancies was 0.8 eV off."}, "notes": ["Charges from +2 to −2 were calculated, in a supercell of 60 atoms whose images lie 11.2 Å apart. There, at one mean-value k-point, away from Γ, VASP relaxed nine defect structures with PBEsol, and then, with r²SCAN+rVV10, the best at each charge that the defect held. A relaxation stops, often at its first step in the second functional, once it is predicted to gain under 4 meV more in the first or 8 meV in the second, and that gain is counted. One that runs out of steps may have up to 50 meV left. The size correction (after Kumagai and Oba) uses a static permittivity of 11.3 to 13.6 by axis. Of three sites it is on the one that is lowest at a charge of 0, by 0.09 and 0.14 eV in PBEsol. Its other charges were started only there, and on another site its levels may differ.", "The remaining notes are on the crystal's structure and ground state.", "The gap in r²SCAN+rVV10 is typically 20 to 30% too narrow, by our tests."], "caution": "Some of these results are doubtful; see the notes after them.", "values": {"host_band_gap_eV": 1.85, "stable_charges": [0], "further_charges_may_be_stable": true, "transition_levels": [], "formation_energy_with_fermi_level_at_valence_band_top_eV": {"0": 0.63}, "formation_energy_with_fermi_level_in_mid_gap_eV": 0.63, "growth_for_these_energies": {"favours_the_defect": "most", "chemical_potentials_from_elements_at_0_K_eV": {"Te": 0.0}, "in_equilibrium_with": ["the phases into which the crystal would decompose, in its place", "elemental Te"]}}, "structure": {"cell": {"a": 7.653, "b": 8.181, "c": 12.729, "beta": 124.59}, "sites": [["Sr", "4e", 0.2223, 0.1022, 0.2546], ["P", "4e", 0.1124, 0.6027, 0.0591], ["Te", "4e", 0.1226, 0.1913, 0.9482], ["Te", "4e", 0.2696, 0.715, 0.9503], ["Te", "4e", 0.3774, 0.0102, 0.7705]], "relaxed_in": "r²SCAN+rVV10", "starting_structure": "a calculated one from the Alexandria database"}, "ground_state": {"method": "r²SCAN+rVV10", "program": "our DFT code", "energy_above_hull_meV_per_atom": 32, "magnetic_order": "none"}, "notes_on_the_results": {"notes": ["Aligned by the mean electrostatic potential, HSE06's valence-band top lies 0.26 eV below r²SCAN+rVV10's, and its conduction-band bottom 0.17 eV above r²SCAN+rVV10's, whose gap is 1.42 eV with the supercell's settings. These values leave out spin–orbit coupling, which narrows the ground state's gap by 0.06 eV. Unless it is said below, a deep level stays put while those edges move, so its depth changes by that edge's shift.", "The defect seems to be neutral at every Fermi level, with no level in the gap.", "At a charge of 0, its nearest P (at first 2.43 Å away) moves about 0.45 Å inwards.", "These energies put the crystal 32 meV per atom above its competing phases of other formulas, so it is taken as level with them, which narrows the chemical potentials' range or fixes them.", "A separate search, for the crystal's doping limits, found this defect lower, with a formation energy at the valence-band top of 3.93 eV at a charge of −2 and 7.72 eV at −4, though perhaps on another site. So a stable charge or a level may be missing or wrong here."]}, "run_times": {"this_property": ["Our DFT code, r²SCAN single point (20 atoms, 18 k-points): 14 s on 4 vCPUs (Intel Xeon).", "Our DFT code, r²SCAN single point (20 atoms, 60 k-points): 16 s on 16 vCPUs (AMD EPYC).", "Our DFT code, r²SCAN single point with band energies, 4 runs (20 atoms): from 18 s (36 k-points, bands at 4 k-points) to 29 s (18 k-points, bands at 70 k-points) on 16 vCPUs, summing to 96 s.", "Our DFT code, r²SCAN single point with band energies (20 atoms, 18 k-points, bands at 8 k-points): 21 s on 4 vCPUs (Intel Xeon).", "Our DFT code, HSE06 single point with band energies (20 atoms, 24 k-points, bands at 6 k-points): 9.5 min on 32 vCPUs (Intel Xeon).", "Our DFT code, r²SCAN DFPT Γ-point phonons, permittivity and Born charges with their ground state (20 atoms, 24 k-points, further k-points of its own for the field's response): 1.8 min on 16 vCPUs (AMD EPYC).", "pydefect, finite-size charge corrections, 6 runs: 2 to 3 s each on 4 vCPUs (AMD EPYC), summing to 13 s.", "Its runs, timed or not, include those on the perfect crystal, and any on an element, but not those behind its hull of competing phases."]}}